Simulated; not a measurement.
{"formula": "C15H18BrNO4S", "space_group": "P2_1", "property": "spin–orbit splittings at the band edges", "method": {"name": "r²SCAN with spin–orbit coupling", "program": "dft", "known_error": "In our tests on 11 semiconductors with no atom heavier than tellurium, r²SCAN's split-off energies were typically 5% under the measured ones (in Carrier and Wei, arXiv:cond-mat/0403409), while its gaps are usually too narrow, and its spin splittings have had only one test against measurement (Sakano et al., arXiv:1205.3005)."}, "notes": ["The bands, and so the gap, were made self-consistent with spin–orbit coupling, with no atom moved.", "Coordinates of k are in the reciprocal axes of the conventional cell.", "The remaining notes are on the crystal's structure and ground state.", "In a crystal of molecules, the gap in r²SCAN+rVV10 was typically 35 to 45% narrower than by G₀W₀ in our tests."], "structure": {"cell": {"a": 10.271, "b": 6.418, "c": 12.482, "beta": 104.1}, "sites": [["C", "2a", -0.0036, 0.0031, 0.3636], ["C", "2a", 0.0109, 0.6681, 0.7105], ["C", "2a", 0.0795, 0.3321, 0.3203], ["C", "2a", 0.0918, 1, 0.4637], ["C", "2a", 0.1096, 0.6651, 0.8214], ["C", "2a", 0.1748, 0.3327, 0.4205], ["C", "2a", 0.1816, 0.1648, 0.4919], ["C", "2a", 0.2079, 0.4508, 0.9976], ["C", "2a", 0.2897, 0.4167, 0.912], ["C", "2a", 0.2881, 0.19, 0.8741], ["C", "2a", 0.3153, 0.6451, 0.7598], ["C", "2a", 0.3465, 0.9827, 0.2325], ["C", "2a", 0.4351, 0.3487, 0.2571], ["C", "2a", 0.4846, 0.5789, 0.5934], ["C", "2a", 0.4661, 0.1198, 0.2835], ["H", "2a", 0.0742, 0.3758, 0.6589], ["H", "2a", 0.0964, 0.8698, 0.5198], ["H", "2a", 0.1289, 0.8232, 0.8535], ["H", "2a", 0.2037, 0.3114, 0.0463], ["H", "2a", 0.2419, 0.4644, 0.4424], ["H", "2a", 0.2489, 0.58, 0.0523], ["H", "2a", 0.2559, 0.1649, 0.5702], ["H", "2a", 0.2601, 0.0169, 0.7455], ["H", "2a", 0.2631, 0.0193, 0.2694], ["H", "2a", 0.3151, 0.0069, 0.1433], ["H", "2a", 0.3956, 0.4512, 0.9493], ["H", "2a", 0.3366, 0.3852, 0.2704], ["H", "2a", 0.3723, 0.8186, 0.2483], ["H", "2a", 0.399, 0.6775, 0.5567], ["H", "2a", 0.4321, 0.3791, 0.1704], ["H", "2a", 0.4569, 0.4152, 0.579], ["H", "2a", 0.4339, 0.1116, 0.4463], ["H", "2a", 0.4906, 0.9511, 0.6918], ["O", "2a", 0.2549, 0.1676, 0.7659], ["O", "2a", 0.2784, 0.7929, 0.6962], ["O", "2a", 0.3196, 0.0484, 0.94], ["O", "2a", 0.4312, 0.5451, 0.773], ["N", "2a", 0.2384, 0.5647, 0.8234], ["S", "2a", 0.0401, 0.5139, 0.9187], ["Br", "2a", 0.0728, 0.5672, 0.2259]], "relaxed_in": "r²SCAN+rVV10", "starting_structure": "a measured one from the Crystallography Open Database"}, "values": {"r²SCAN_gap_without_the_coupling_eV": 3.89, "r²SCAN_gap_with_the_coupling_eV": 3.89, "valence_top_at": "zone-boundary point k = (0.5, 0, 0)", "conduction_bottom_at": "near k = (0, 0.33, 0.5)", "valence_spin_splitting_meV": 0, "valence_spin_splitting_coefficient_α_eV_Å": "under 0.05", "conduction_spin_splitting_meV": 1}, "ground_state": {"method": "r²SCAN+rVV10", "program": "dft", "energy_above_hull_meV_per_atom": 194, "magnetic_order": "none"}, "notes_on_the_results": {"notes": ["Without the coupling, neither edge is a threefold level that lies clear of the other bands, so no split-off energy is given.", "Spins at the valence edge: the band's two branches lie within 1 meV of each other. Near the zone-boundary point k = (0.5, 0, 0) they have no splitting that is linear in k, or one with a coefficient under 0.05 eV Å. The fit gives about 0.017, which is too small to be resolved here.", "Spins at the conduction edge: the band's two branches lie within 1 meV of each other. The edge lies 0.163 Å⁻¹ from the zone-boundary point k = (0, 0.5, 0.5), where time reversal makes them meet, and 46 meV lower than the band there. That is more than the splitting, so the edge has been moved by something else, and no linear coefficient describes it.", "The remaining notes are on the crystal's structure and ground state.", "Its volume ends 7% smaller than in the measured structure from which it began. The calculation leaves out thermal and zero-point expansion."]}, "run_times": {"this_property": ["r²SCAN single point, 2 runs (80 atoms): 8 s (12 k-points) and 27 s (48 k-points) on 16 vCPUs.", "r²SCAN single point with band energies, 3 runs (80 atoms, 12 k-points): from 34 s (bands at 48 k-points) to 2.7 min (bands at 75 k-points) on 16 vCPUs, summing to 3.9 min.", "r²SCAN+SOC single point with band energies (80 atoms, 12 k-points, with a search for the band edges over many further k-points): 2.8 min on 16 vCPUs (AMD EPYC).", "Together these used 1.9 vCPU-hours."]}}